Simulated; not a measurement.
{"formula": "W12SiB6", "space_group": "Im-3", "property": "Bader charges", "method": {"name": "r²SCAN, with Bader's analysis of the density", "program": "our DFT code", "known_error": "In our tests on over 100 crystals, our DFT code's and VASP's mean charges of an element differed by 0.01 e in the median, and by about 0.3 e at most, in perchlorates, where our DFT code's match a calculation with all the electrons."}, "notes": ["A Bader charge is not an oxidation state: in a salt it's usually smaller, and in an alloy it also counts how the atoms share the space.", "Our own script averages the atoms' charges, and gives any maximum of the density on a bond between two like atoms of a non-metal or metalloid to those atoms.", "Electrons between the atoms, as in an electride, count as an atom's unless the density has a maximum there.", "The values leave out spin–orbit coupling."], "values": {"mean_charges_e": {"W": 0.51, "Si": -0.53, "B": -0.93}, "mean_basin_volumes_Å3": {"W": 14.2, "Si": 13.2, "B": 8.4}}, "structure": {"cell": {"a": 7.763}, "sites": [["W", "24g", 0, 0.1878, 0.294], ["Si", "2a", 0, 0, 0], ["B", "12e", 0.111, 0, 0.5]], "relaxed_in": "r²SCAN", "starting_structure": "a calculated one from the Alexandria database"}, "ground_state": {"method": "r²SCAN", "program": "our DFT code", "energy_above_hull_meV_per_atom": 116, "magnetic_order": "none"}, "run_times": {"this_property": ["Our DFT code, r²SCAN single point with Bader charges (19 atoms, 8×8×8 k-mesh): 35 s on 16 vCPUs (Intel Xeon)."]}}